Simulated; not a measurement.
{"formula": "Tl3DyAc2Te6", "space_group": "C2/m", "property": "band gap", "method": {"name": "HSE06, without phonons or spin–orbit coupling, but for the values that name the coupling", "program": "our DFT code", "known_error": "In our tests on six semiconductors with 4f electrons in the core, HSE06's gap was narrower than the measured one, mostly an edge of absorption, by 0.35 eV on average and by up to 0.6."}, "notes": ["Real 4f levels can lie within the gap, and absorb light below it.", "Coordinates of k are in the reciprocal axes of the conventional cell.", "The remaining notes are on the crystal's structure and ground state.", "Dy is calculated as trivalent, with its 4f electrons held in the core, so their moment and levels are left out. Its PAW file is pslibrary's, regenerated with an added f projector that was set by agreement with VASP.", "The ground state's values with spin–orbit coupling are our DFT code's without it, plus the changes that VASP finds in r²SCAN, since our DFT code can't add it with our PAW files that hold 4f electrons in the core."], "caution": "The crystal's structure or ground state is in some doubt; see the notes after the results.", "structure": {"cell": {"a": 8.078, "b": 13.965, "c": 8.471, "beta": 108.5}, "sites": [["Tl", "2a", 0, 0, 0], ["Tl", "4g", 0, 0.3288, 0], ["Dy", "2d", 0, 0.5, 0.5], ["Ac", "4h", 0, 0.1659, 0.5], ["Te", "4i", 0.2631, 0, 0.73], ["Te", "8j", 0.2316, 0.343, 0.7245]], "relaxed_in": "r²SCAN+rVV10", "starting_structure": "a calculated one from the Alexandria database"}, "values": {"band_gap_eV": 1.46, "gap_type": "indirect", "valence_top_at": "zone-boundary point k = (0, 0, 0.5)", "conduction_bottom_at": "zone-boundary point k = (0.5, 0.5, −0.5)", "least_direct_gap_eV": 2.01, "least_direct_gap_at": "zone-boundary point k = (0, 0, 0.5)", "band_gap_with_spin_orbit_eV": 1.34, "least_direct_gap_with_spin_orbit_eV": 1.8}, "ground_state": {"method": "r²SCAN+rVV10", "program": "our DFT code", "energy_above_hull_meV_per_atom": 26, "band_gap_eV": 1.23, "band_gap_with_spin_orbit_eV": 1.12, "magnetic_order_without_4f_moments": "none"}, "notes_on_the_results": {"notes": ["The gap with spin–orbit coupling is HSE06's, less the 0.12 eV that the coupling takes from the gap in VASP's r²SCAN on this structure. That is only an estimate, and may be too wide, since VASP's band edges weren't searched for. The least direct gap with it is estimated in the same way. The coupling can't be added in our DFT code, since our PAW files with 4f electrons in the core are only scalar-relativistic.", "The remaining notes are on the crystal's structure and ground state.", "The ground state's band edges weren't searched for again with spin–orbit coupling, so its gap with that may be too wide."]}, "run_times": {"this_property": ["Our DFT code, HSE06 single point with band energies (12 atoms, 3×3×3 k-mesh, bands at 7 k-points): 7.6 min on 32 vCPUs (Intel Xeon)."]}}